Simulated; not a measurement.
{"formula": "V3Cr7", "space_group": "C2/m", "property": "magnetic moments under pressure", "method": {"name": "r²SCAN, from cells of slightly less and more volume with the shape and atoms relaxed, at 0 K", "program": "dft", "known_error": "In our tests of r²SCAN on three strongly magnetic metals, the net moment's fall with pressure was within 12% of the measured one in two of them, but three times too small in YFe₂, and in 29 crystals whose d ln m/d ln V was 1 or more, another meta-GGA found no magnetic order in half, and typically differed by a factor of two in the rest."}, "notes": ["r²SCAN can give V, Cr or Mn moments that are too large, or that the real metal lacks, and may then make it far too soft. In one test, on ten metals in which a third or more of the atoms were of those elements and had at least 1 μB, three bulk moduli were 24 to 43% below the measured ones, and the rest within 18%.", "The remaining notes are on the crystal's structure and ground state.", "r²SCAN puts the magnetic metals Cr, Fe and Co too low in energy beside many of their compounds, so one that has been made can seem unstable, most of all where that element is among its competing phases.", "r²SCAN can give a metal moments that are too large, or that the real one lacks, and can choose the wrong order."], "caution": "Some of these results are doubtful; see the notes after them.", "values": {"log_moment_slope_with_log_volume": 2.45, "hydrostatic_bulk_modulus_GPa": 117}, "structure": {"cell": {"a": 12.507, "b": 4.186, "c": 5.095, "beta": 105.45}, "sites": [["V", "2a", 0, 0, 0], ["V", "4i", 0.199, 0, 0.8066], ["Cr", "2c", 0, 0, 0.5], ["Cr", "4i", 0.1998, 0, 0.3015], ["Cr", "4i", 0.3993, 0, 0.5989], ["Cr", "4i", 0.4006, 0, 0.1009]], "relaxed_in": "r²SCAN", "starting_structure": "a calculated one from the Alexandria database"}, "ground_state": {"method": "r²SCAN", "program": "dft", "energy_above_hull_meV_per_atom": 30, "magnetic_order": "ferrimagnetic"}, "notes_on_the_results": {"notes": ["With 2% less and more volume (steps of 0.02 in ln V), and the shape and atoms relaxed, in the same magnetic order, the pressure changes by +2.45 and −2.24 GPa, which is a bulk modulus of 117 GPa. Each 1% of volume changes a by 0.31%, b by 0.35% and c by 0.33%, and the angles too.", "The integral of the spin density's size, which is 2.05 μB per atom, changes by −5.02% when squeezed and by +4.76% when stretched, so d ln m/d ln V is 2.45. The net moment changes by −0.049 and +0.048 μB per formula unit.", "Its elastic constants didn't settle whether the structure is mechanically stable, and these results are for it with its symmetry kept."]}, "run_times": {"this_property": ["r²SCAN relaxation in a fixed cell, 9 runs (10 atoms, 720 k-points, spin-polarised): from 49 s (2 steps) to 88 s (4 steps) on 16 vCPUs (Intel Xeon), summing to 9.2 min."]}}